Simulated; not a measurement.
{"property": "binding energies and charge levels of a defect pair", "host": "α-quartz SiO₂", "formula": "SiO2", "space_group": "P3_221", "defect": "Ge on a site of Si next to Ge on a site of Si", "symbol": "Ge_Si–Ge_Si", "method": "The defects' values and the gaps are calculated by DFT, and not measured. The main ones are the hybrid HSE06's, with PBE0's and r²SCAN's beside them where those were obtained. The program is the DFT code, a plane-wave PAW code, at 420 eV, with one mean-value k-point in each supercell. In every functional the cell is held at r²SCAN's lattice, and the host's sites and the distances between them are r²SCAN's. At each charge r²SCAN relaxed many starts in the small cell (sites, bonds made or broken, spins and random moves), and the best of those in the main cell. HSE06 then relaxed the best few at the charges that might be stable, with further starts where a carrier might settle on one atom. PBE0, whose gap is wider, relaxed HSE06's lowest states again. Charged cells have Kumagai and Oba's correction (Phys. Rev. B 89, 195205), by our own code, with the static permittivity. Band edges are the perfect crystal's in the same functional, a hybrid's from a coarse mesh plus r²SCAN's change to a fine one, and they aren't shifted to the measured gap. As a check of the size, r²SCAN's lowest structures were relaxed again in the large cell. There is no spin–orbit coupling, dispersion term or vibrational energy. Each run's spin is collinear and fixed. Open shells with no net spin were tried only on dangling bonds in a covalent crystal, or where some moments had turned over by themselves. Holes on separate anions were mostly tried only with parallel spins, so their net spin is undecided.", "known_error": "Against 60 measured levels of pairs, most of them in Si and none a deep one in an oxide, this method's HSE06 missed by 0.09 eV on average and by at most 0.42, so close levels or spins may be in the wrong order, and 14 of the 60 came out metastable or at or beyond a band's edge. Against 18 measured binding energies HSE06 missed by 0.21 eV on average and by at most 0.74, nearly always binding too strongly. Other functionals' values weren't checked against measurements. Levels in wide-gap oxides and nitrides are probably less sure, since they move with the share of exact exchange. The large cell moved about 95% of r²SCAN's levels and bindings by 0.09 eV or less, though it tends to move a layered host's further. Searching 61 defects again, with three times the random moves, found a lower state in HSE06 for 5 of them, by 0.2 to 0.5 eV, and at 7 of 183 stable charges.", "definitions": "The two parts are nearest neighbours of their kinds of site, except where an atom has left its site and joins them, and an interstitial lies beside its partner or on an atom beside it. A binding energy is the separate parts' energy less the pair's, so it's positive where they attract. At a fixed charge the parts share it in the cheapest way that their counted states allow, which may leave a hole (h⁺) or an electron (e⁻) to the crystal. At a given Fermi level each has its own stable charge, and electrons come and go at that level. A neutral defect is the lowest of its neutral state and its charged ones with their carriers given to the crystal, at the band's edge or self-trapped. Each charge has the lowest sites, shape and spin that were found for it, so a level may join states on unlike sites. Levels are thermodynamic. Stable charges, structures and unlabelled values are HSE06's. A level at or just beyond an edge is of a localised state, and may lie inside the real gap, above all where HSE06's is too narrow. Another functional's values are for the same charges, from its own valence band, and may lie outside its own gap. They're left out where no such state was obtained in it, or its lowest isn't counted. A state isn't counted if a carrier has over 30% of its weight spread on the far half of the atoms, so shallow, hydrogen-like levels are missing, and such a donor or acceptor shows as charged across the gap. Nor is one in which the host breaks down at an extreme charge, by joining its anions with more holes than the parts bring or by further atoms leaving their sites, though most that have a milder charge's shape do count, as do most pairs with v_O at +2. Such states weren't searched in full. A state's energy is its cell's less the perfect cell's, with its electrons exchanged at the valence band's top and no reservoir for its atoms. Its nearest atoms are in Å from its middle. An atom's moment is the spin in its share of the cell, which can be a neighbour's dangling bond's. A small v is a vacancy.", "notes_with_values_in_HSE06_unless_they_name_another_method": ["Some of these results are doubtful; see the notes after them."], "band_gap_eV": {"HSE06": 7.78, "PBE0": 8.55, "r2SCAN": 6.6}, "binding_energies": {"at_fixed_charge": [{"reaction": "Ge_Si(0) + Ge_Si(0) → Ge_Si–Ge_Si(0)", "binding_eV": {"HSE06": 0.01, "PBE0": 0.01, "r2SCAN": 0.02, "r2SCAN_in_the_large_cell": 0.02}}, {"reaction": "Ge_Si(-1) + Ge_Si(-1) → Ge_Si–Ge_Si(-2)", "doubt": "Undecided, since in HSE06 it would move by +1.2 eV with the rearranged states that aren't counted.", "binding_eV": {"HSE06": 0.39, "PBE0": 0.4, "r2SCAN": 0.28, "r2SCAN_in_the_large_cell": 0.25}}], "by_fermi_level_in_HSE06": [{"fermi_level": "the valence band's top", "reaction": "Ge_Si(0) + Ge_Si(0) → Ge_Si–Ge_Si(0)", "binding_eV": {"HSE06": 0.01}}, {"fermi_level": "mid-gap", "reaction": "Ge_Si(0) + Ge_Si(0) → Ge_Si–Ge_Si(0)", "binding_eV": {"HSE06": 0.01}}, {"fermi_level": "the conduction band's bottom", "reaction": "Ge_Si(-1) + Ge_Si(-1) → Ge_Si–Ge_Si(-2)", "doubt": "Undecided, since in HSE06 it would move by +1.2 eV with the rearranged states that aren't counted.", "binding_eV": {"HSE06": 0.39}}], "between_neutral_defects_in_HSE06": {"binding_eV": {"HSE06": 0.01}, "with_their_carriers_in_the_crystal": []}}, "stable_charges_in_HSE06": [0, -2], "charge_transition_levels": [{"transition": "(0/-2)", "above_valence_band_eV": {"HSE06": 7.01, "PBE0": 7.41, "r2SCAN": 6.06, "r2SCAN_in_the_large_cell": 6.08}, "below_conduction_band_in_HSE06_eV": 0.77}], "levels_of_metastable_charges_between": [{"transition": "(0/-1)", "above_valence_band_eV": {"HSE06": 7.02, "PBE0": 7.42, "r2SCAN": 6.0, "r2SCAN_in_the_large_cell": 6.0}, "below_conduction_band_in_HSE06_eV": 0.76}, {"transition": "(-1/-2)", "above_valence_band_eV": {"HSE06": 7.0, "PBE0": 7.39, "r2SCAN": 6.13, "r2SCAN_in_the_large_cell": 6.16}, "below_conduction_band_in_HSE06_eV": 0.78}], "parts_alone": {"Ge_Si": {"stable_charges_in_HSE06": [0, -1], "charge_transition_levels": [{"transition": "(0/-1)", "above_valence_band_eV": {"HSE06": 7.2, "PBE0": 7.6, "r2SCAN": 6.19, "r2SCAN_in_the_large_cell": 6.2}, "below_conduction_band_in_HSE06_eV": 0.58}]}}, "states": [{"method": "HSE06", "charge": 1, "stable_for_fermi_levels_eV": null, "net_spin_μB": 1, "structure": "One Ge lies on a 4-fold site of Si, with 4 O at 1.70 to 1.82 Å. One Ge lies on a 4-fold site of Si, with 4 O at 1.71 to 1.75 Å. Those two atoms are 3.14 Å apart. Its largest moments, in μB, are 0.53 on O.", "energy_eV": {"HSE06": -7311.025}, "of_which_Kumagai_Oba_correction_eV": 0.44}, {"method": "HSE06", "charge": 0, "stable_for_fermi_levels_eV": [0.0, 7.01], "net_spin_μB": 0, "structure": "One Ge lies on a 4-fold site of Si, with 4 O at 1.72 to 1.73 Å. One Ge lies on a 4-fold site of Si, with 4 O at 1.72 to 1.73 Å. Those two atoms are 3.16 Å apart.", "energy_eV": {"HSE06": -7311.406}, "of_which_Kumagai_Oba_correction_eV": 0, "nearest_atoms": ["Ge 0.49 -1.18 -0.92", "Ge -0.49 1.18 0.92", "O -0.52 -2.45 -1.51", "O 1.12 1.39 1.50", "O -1.07 2.69 0.32", "O -0.58 0.07 -0.39", "O 1.51 -0.61 -2.19", "O -1.47 0.60 2.22", "O 1.48 -1.74 0.38"]}, {"method": "HSE06", "charge": -1, "stable_for_fermi_levels_eV": null, "net_spin_μB": 1, "structure": "One Ge lies on a 4-fold site of Si, with 4 O at 1.79 to 1.92 Å. One Ge lies on a 4-fold site of Si, with 4 O at 1.72 to 1.76 Å. Those two atoms are 2.87 Å apart. Its largest moments, in μB, are 0.40 on Ge, 0.25 on O and 0.16 on O.", "energy_eV": {"HSE06": -7304.387}, "of_which_Kumagai_Oba_correction_eV": 0.258}, {"method": "HSE06", "charge": -2, "stable_for_fermi_levels_eV": [7.01, 7.78], "net_spin_μB": 0, "structure": "One Ge lies 0.37 Å from a 4-fold site of Si, with 4 O at 1.77 to 1.82 Å and 1 Ge at 2.57 Å. One Ge lies between the sites, with 3 O at 1.76 to 1.81 Å and 1 Ge at 2.57 Å. A 4-fold site of Si is empty, 4.04 Å from the Ge and 1.48 Å from the Ge. Those two atoms are 2.57 Å apart.", "energy_eV": {"HSE06": -7297.385}, "of_which_Kumagai_Oba_correction_eV": 1.142, "nearest_atoms": ["Ge -1.72 -0.98 0.95", "Ge 0.27 0.21 -0.14", "O 1.92 -0.03 0.56", "O 0.30 -0.24 -1.84", "O -0.66 -0.98 2.37", "O -1.82 -2.27 -0.28", "O 0.26 1.99 -0.20", "O -2.75 0.41 0.53", "O -3.02 -1.76 1.97", "O 2.65 1.20 -2.15"], "next_state_found": {"method": "HSE06", "higher_by_eV": {"HSE06": 0.51}, "net_spin_μB": 0, "structure": "One Ge lies on a 4-fold site of Si, with 4 O at 1.69 to 1.79 Å. One Ge lies between the sites, with 3 O at 1.85 to 1.88 Å. A 4-fold site of Si is empty, 2.83 Å from the Ge and 1.41 Å from the Ge. Those two atoms are 3.41 Å apart."}}, {"method": "HSE06", "charge": -3, "stable_for_fermi_levels_eV": null, "net_spin_μB": 1, "structure": "One Ge lies 0.49 Å from a 4-fold site of Si, with 4 O at 1.86 to 1.96 Å. One Ge lies between the sites, with 3 O at 1.81 to 1.90 Å. A 4-fold site of Si is empty, 2.58 Å from the Ge and 1.57 Å from the Ge. Those two atoms are 3.29 Å apart. Its largest moments, in μB, are 0.46 on Ge, 0.18 on O and 0.16 on O.", "energy_eV": {"HSE06": -7288.183}, "of_which_Kumagai_Oba_correction_eV": 2.838}], "search": {"charges_tried": [-4, -3, -2, -1, 0, 1], "r2SCAN_relaxations_in_the_small_cell": 296, "r2SCAN_relaxations_in_the_main_cell": 36, "HSE06_relaxations": 21}, "host_crystal": {"lattice": "relaxed in r²SCAN", "primitive_cell_Å": ["4.9208 0.0000 0.0000", "-2.4604 4.2615 0.0000", "0.0000 0.0000 5.4165"], "atoms_Å": ["Si 2.3079 0.0000 3.6110", "Si -1.1539 1.9987 1.8055", "Si 1.3064 2.2628 0.0000", "O -1.0889 3.1153 2.9720", "O 0.3069 1.7608 1.1665", "O 0.7820 3.6469 4.7775", "O 3.2424 0.6146 2.4444", "O 1.3715 1.1462 4.2499", "O 2.7673 2.5007 0.6389"], "static_permittivity_in_r2SCAN_xx_yy_zz": [4.4, 4.4, 4.6], "supercells": {"small": {"atoms": 72, "nearest_image_Å": 10.1}, "main": {"atoms": 144, "nearest_image_Å": 13, "matrix": [[-2, 1, 0], [-2, -3, 0], [2, 1, 2]], "k_point": [0.23, -0.23, -0.25]}, "large": {"atoms": 288, "nearest_image_Å": 16.9}}}, "notes_on_the_results": {"notes_with_values_in_HSE06_unless_they_name_another_method": ["Ge_Si–Ge_Si(-2) has rearranged so that its parts' sites are 4.39 Å apart, against 3.06 Å for the nearest such sites, so its binding and levels aren't those of a plain pair on nearest sites. One on neighbouring sites was 0.51 eV higher.", "Ge_Si–Ge_Si(-2) has more electrons than such parts usually hold, near the conduction band, so some may be the host's own.", "Ge_Si–Ge_Si(-2) has a state in which atoms of the host have left their sites, which isn't counted, whether the host or a guest holds the further electrons. It would lie under the more positive charges for a Fermi level above 6.42 eV. The state that is given lies 1.18 eV above it.", "Ge_Si(-2) has a state in which atoms of the host have left their sites, which isn't counted, whether the host or a guest holds the further electrons. It would lie under the more positive charges for a Fermi level above 6.74 eV."]}, "run_times": ["search of many r²SCAN relaxations, four at a time, in the small cell, 7 runs (72 atoms): 699 to 2,405 s each on 16 vCPUs (AMD EPYC).", "r²SCAN relaxation, in the main cell, 37 runs: 29 to 224 s each on 8 vCPUs (AMD EPYC, Intel Xeon).", "HSE06 band edges, in the primitive cell (9 atoms): 14 s on 32 vCPUs (AMD EPYC).", "r²SCAN band edges, in the primitive cell, 2 runs (9 atoms): 5 to 16 s each on 32 vCPUs (AMD EPYC).", "HSE06 relaxation, in the main cell, 22 runs: 5 to 25 s each on one H100.", "HSE06 relaxation, in the main cell, which ended unfinished: 27 s on one H100.", "r²SCAN relaxation, in the large cell: 27 s on 32 vCPUs (AMD EPYC).", "r²SCAN relaxation, in the large cell, 3 runs: 5 to 10 s each on one H100.", "PBE0 relaxation, in the main cell, 4 runs: 5 to 7 s each on one H100.", "PBE0 band edges, in the primitive cell (9 atoms): 12 s on 32 vCPUs (AMD EPYC)."]}